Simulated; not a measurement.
{"formula": "Tb", "space_group": "P6_3/mmc", "property": "the elastic constants, and the bulk, shear and Young's moduli, in a hybrid", "method": {"name": "small strains in a hybrid, starting from the crystal as relaxed in r²SCANh", "program": "dft", "run_in": "r²SCANh", "as_run": ["There are no reliable elastic constants in r²SCANh. The change in r²SCAN's energies between the two k-meshes doesn't fit a stress that is linear in the strain, so it can't correct for the coarse k-mesh."], "in_general": "The crystal is strained slightly along each independent direction, in the hybrid that relaxed it and its own magnetic order. Each cell's atoms are relaxed on a coarse k-mesh, and r²SCAN's change of stress on a fine one corrects for that, except in a magnetic or correlated insulator, or where a strain nearly closes r²SCAN's gap. The moduli are Hill's means at 0 K. The DFT code relaxes the crystal and each strained cell's atoms, and gives the stresses. Our own scripts combine them and fit the constants.", "caveats": ["Our PAW files hold the 4f electrons of Tb in the core, as those of a trivalent ion, so its 4f moments and levels are left out unless a method treats that shell by name."]}, "caution": "Some of these results are doubtful; see the notes after them.", "values": {"bulk_modulus_in_GPa": null, "shear_modulus_in_GPa": null, "Young's_modulus_in_GPa": null}, "structure": {"cell": {"a": 3.636, "c": 5.825}, "sites": [["Tb", "2c", "1/3", "2/3", 0.25]], "relaxed_in": "r²SCANh", "starting_structure": "a measured one from the Crystallography Open Database"}, "notes_on_the_results": {"notes": ["There are no reliable elastic constants in r²SCANh. The change in r²SCAN's energies between the two k-meshes doesn't fit a stress that is linear in the strain, so it can't correct for the coarse k-mesh.", "A linear fit to the stresses all the same gives, in GPa, C₁₁ = 87.7, C₁₂ = 28.3, C₁₃ = 14.1, C₃₃ = 91.8, C₄₄ = 28.9 (atoms relaxed under strains of about 2%, x along a and y in the plane of a and b). Hill's mean of those gives a bulk modulus of 42.2 GPa and a shear modulus of 31.3 GPa. These numbers may be far off, and don't count as results."]}, "run_times": {"this_calculation": ["r²SCAN relaxation in a fixed cell for the elastic constants, 5 runs (2 atoms, 7,406 k-points, spin-polarised): from 18 s (1 step) to 1.7 min (3 steps) on 16 vCPUs, summing to 4.3 min.", "r²SCANh relaxation in a fixed cell for the elastic constants, 5 runs (2 atoms, 847 k-points, spin-polarised): from 4.8 min to 9.2 min (both of those: 1 step) on 16 vCPUs, summing to 37 min.", "r²SCAN single point for the elastic constants, 19 runs (2 atoms, spin-polarised): from 8 s (847 k-points) to 42 s (7,406 k-points) on 4 vCPUs (AMD EPYC), summing to 6.7 min.", "r²SCAN single point for the elastic constants, 2 runs (2 atoms, 7,406 k-points, spin-polarised): 60 s to 1.7 min each on 16 vCPUs.", "r²SCANh single point for the elastic constants, 3 runs (2 atoms, 1,176 k-points, spin-polarised): 4.6 to 7.0 min each on 16 vCPUs, summing to 18 min.", "r²SCANh single point for the elastic constants, unfinished (2 atoms, 1,176 k-points, spin-polarised): 5.0 h on 16 vCPUs (AMD EPYC).", "Together these used 97 vCPU-hours."]}}